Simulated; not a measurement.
{"formula": "SrYGa3O7", "space_group": "Cmm2", "property": "Bader charges", "method": {"name": "r²SCAN, with Bader's analysis of the density", "program": "our DFT code", "known_error": "In our tests on over 100 crystals, our DFT code's and VASP's mean charges of an element differed by 0.01 e in the median, and by about 0.3 e at most, in perchlorates, where our DFT code's match a calculation with all the electrons."}, "notes": ["Sites are numbered by element in the order of the structure's list, and are given only where an element's atoms differ by 0.05 e or more.", "A Bader charge is not an oxidation state: in a salt it's usually smaller, and in an alloy it also counts how the atoms share the space.", "Our own script averages the atoms' charges, and gives any maximum of the density on a bond between two like atoms of a non-metal or metalloid to those atoms.", "The remaining notes are on the crystal's structure and ground state.", "The gap in r²SCAN is typically 20 to 30% too narrow, by our tests."], "structure": {"cell": {"a": 11.073, "b": 11.364, "c": 5.239}, "sites": [["Sr", "4e", 0, 0.1617, 0], ["Y", "4d", 0.341, 0, 0.0263], ["Ga", "4c", 0.25, 0.25, 0.4991], ["Ga", "4d", 0.1512, 0, 0.4743], ["Ga", "4e", 0, 0.3602, 0.5438], ["O", "2a", 0, 0, 0.3374], ["O", "2b", 0, 0.5, 0.7273], ["O", "4d", 0.1614, 0, 0.8153], ["O", "4e", 0, 0.3762, 0.2001], ["O", "8f", 0.1265, 0.2899, 0.7108], ["O", "8f", 0.2239, 0.1216, 0.2901]], "relaxed_in": "r²SCAN", "starting_structure": "a calculated one from the Materials Project"}, "values": {"mean_charges_e": {"Sr": 1.66, "Y": 2.31, "Ga": 1.89, "O": -1.38}, "charges_of_unlike_sites_e": {"Ga1": 1.92, "Ga2": 1.87, "Ga3": 1.87}, "mean_basin_volumes_Å3": {"Sr": 17.4, "Y": 13.2, "Ga": 8.8, "O": 15.4}}, "ground_state": {"method": "r²SCAN", "program": "our DFT code", "energy_above_hull_meV_per_atom": 30, "magnetic_order": "none"}, "run_times": {"this_property": ["Our DFT code, r²SCAN single point with Bader charges (24 atoms, 128 k-points): 20 s on 16 vCPUs (AMD EPYC)."]}}